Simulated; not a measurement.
{"material": "amorphous Sc₀.₆Zr₀.₄O₁.₇ on SiGe", "family": "amorphous insulators on silicon, germanium and other cubic channels", "design": {"channel": "SiGe", "host": "Sc", "guest": "Zr", "share": 0.4, "nitrogen": 0}, "what": "one periodic stack of amorphous Sc₀.₆Zr₀.₄O₁.₇ and SiGe(001), with two interfaces", "formula": "Sc26Zr17Ge44O89Si44", "method": "A stack is periodic, with two abrupt interfaces on SiGe(001), and has no native oxide, interlayer, hydrogen or fixed charge. The insulator has just enough extra anions to take the electrons of the faces' cut bonds. The channel is an unstrained, ordered cell of eight atoms, and not a random alloy. The insulator was melted and quenched between the faces by the learned potential PET-MAD, with every mass set to 25 u, under restraints that keep the channel whole, its back bonds free of anions, the anions apart and the film unpolarised. Then r²SCAN relaxed it for up to about eight steps at one k-point, with the channel's inner planes held, and lined up the two sides by the potentials at their atoms. The insulator's edges are medians over 6 cells of the glass alone, which PET-MAD quenched and r²SCAN relaxed. They are from PBE0 with 1/ε∞ of exact exchange, in one snapshot of PET-MAD's zero-point and 300 K vibrations. The channel's edges are HSE06's at r²SCAN's lattice, with the valence edge raised as spin–orbit coupling raises r²SCAN's. The code is our DFT code, but for the channel's lattice and spin–orbit shift and the glass's ε∞, which are VASP's.", "check_against_measurements": {"summary": "This method failed its check, against internal photoemission from one group on 12 channels and photoemission from seven groups on silicon. Between channels, a change in the insulator's conduction edge over the channel's valence edge was 0.68 eV off (root mean square), where 0.5 was allowed and predicting no change gives 0.70. A change of insulator was 0.69 eV off for electrons, against 0.64, and 0.87 for holes, against 0.92. Without silica, both were about twice as far off as predicting no change. Against internal photoemission, the conduction edges of insulators other than silica lay 0.5 eV too low on silicon, on average, and 0.5 eV too high on germanium. Barriers for holes were 0.7 eV too high on average, and Al₂O₃'s and HfO₂'s on silicon 0.9 to 2.3 eV too high. Nine of the alloy channels weren't compared, SiGe among them. The channel's gap, which the barrier for electrons subtracts, is unchecked, as are the density, the permittivity and the bonds.", "properties": {}}, "caveats": ["The potential feels no long-range field, and it sets where the ions near the interface end up, and so the interface's dipole. Melting eight pairs again in r²SCAN moved their mean barriers by up to 0.7 eV, and the standard errors leave that out.", "A stack has a gap if r²SCAN gives it over 0.3 eV at its one k-point. The others are averaged in, and the mean is unsound if they are the majority.", "By our own rule, a cell is partly crystallised if its cations' strongest Bragg peak is over half a perfect crystal's. Glassy ones have 0.15 to 0.4 of it, and some lie between.", "The hybrid's gaps of these glasses can miss those of real films by about 2 eV either way. Silica's is 9.9 eV against a measured 8.9 (Afanas'ev and Stesmans, 2000)."], "this_stack": {"electron_barrier_ev": 1.162, "hole_barrier_ev": 3.594, "r2scan_gap_at_one_k_point_ev": 0.753}, "mean_of_all_stacks": {"electron_barrier_ev": 1.908, "hole_barrier_ev": 2.847, "percent_with_a_gap": 100.0}, "partly_crystallised": false, "strongest_bragg_peak_of_the_cations": 0.279, "mean_atom_of_the_channel_faces": {"bonds_to_insulator_anions": 2.125, "bonds_to_insulator_cations": 0.0, "bonds_along_the_face": 0.0, "share_with_under_four_bonds": 0.0}, "largest_force_left_ev_angstrom": 0.13, "quench_ps": 13.8, "structure_from_learned_potential": {"lattice_angstrom": [[11.106, 0.0, 0.0], [0.0, 11.106, 0.0], [0.0, 0.0, 29.919]], "sites_fractional": [["Si", 0.9712, 0.0304, 0.4914], ["Ge", 0.2718, 0.2726, 0.4614], ["Si", 0.9615, 0.4632, 0.4887], ["Ge", 0.2384, 0.7548, 0.4564], ["Si", 0.4484, 0.9706, 0.4671], ["Ge", 0.7537, 0.2613, 0.4605], ["Si", 0.493, 0.472, 0.4691], ["Ge", 0.7818, 0.7876, 0.4643], ["Si", 0.11, 0.3851, 0.4225], ["Ge", 0.3763, 0.1212, 0.4156], ["Si", 0.1009, 0.8821, 0.416], ["Ge", 0.3866, 0.6206, 0.4213], ["Si", 0.6169, 0.377, 0.4157], ["Ge", 0.8932, 0.1179, 0.4218], ["Si", 0.6129, 0.8805, 0.4238], ["Ge", 0.8965, 0.6179, 0.4242], ["Si", 0.0074, 0.2509, 0.3732], ["Ge", 0.2396, 0.9969, 0.3711], ["Si", 0.0021, 0.7456, 0.3705], ["Ge", 0.2459, 0.5016, 0.3741], ["Si", 0.5024, 0.2464, 0.3704], ["Ge", 0.7457, 0.0024, 0.3752], ["Si", 0.5053, 0.7488, 0.3735], ["Ge", 0.7502, 0.5079, 0.3739], ["Si", 0.1223, 0.125, 0.3248], ["Ge", 0.3778, 0.375, 0.3248], ["Si", 0.1223, 0.625, 0.3248], ["Ge", 0.3778, 0.875, 0.3248], ["Si", 0.6223, 0.125, 0.3248], ["Ge", 0.8778, 0.375, 0.3248], ["Si", 0.6223, 0.625, 0.3248], ["Ge", 0.8778, 0.875, 0.3248], ["Si", 0.0027, 0.0, 0.2784], ["Ge", 0.2472, 0.25, 0.2784], ["Si", 0.0027, 0.5, 0.2784], ["Ge", 0.2472, 0.75, 0.2784], ["Si", 0.5027, 0.0, 0.2784], ["Ge", 0.7472, 0.25, 0.2784], ["Si", 0.5027, 0.5, 0.2784], ["Ge", 0.7472, 0.75, 0.2784], ["Si", 0.1223, 0.375, 0.232], ["Ge", 0.3778, 0.125, 0.232], ["Si", 0.1223, 0.875, 0.232], ["Ge", 0.3778, 0.625, 0.232], ["Si", 0.6223, 0.375, 0.232], ["Ge", 0.8778, 0.125, 0.232], ["Si", 0.6223, 0.875, 0.232], ["Ge", 0.8778, 0.625, 0.232], ["Si", 0.0027, 0.25, 0.1856], ["Ge", 0.2472, 0.0, 0.1856], ["Si", 0.0027, 0.75, 0.1856], ["Ge", 0.2472, 0.5, 0.1856], ["Si", 0.5027, 0.25, 0.1856], ["Ge", 0.7472, 0.0, 0.1856], ["Si", 0.5027, 0.75, 0.1856], ["Ge", 0.7472, 0.5, 0.1856], ["Si", 0.1223, 0.125, 0.1392], ["Ge", 0.3778, 0.375, 0.1392], ["Si", 0.1223, 0.625, 0.1392], ["Ge", 0.3778, 0.875, 0.1392], ["Si", 0.6223, 0.125, 0.1392], ["Ge", 0.8778, 0.375, 0.1392], ["Si", 0.6223, 0.625, 0.1392], ["Ge", 0.8778, 0.875, 0.1392], ["Si", 0.0032, 0.9984, 0.0935], ["Ge", 0.2541, 0.2465, 0.0914], ["Si", 0.0109, 0.4907, 0.0928], ["Ge", 0.2555, 0.746, 0.0912], ["Si", 0.5068, 0.9963, 0.0923], ["Ge", 0.7482, 0.2537, 0.0927], ["Si", 0.502, 0.5044, 0.0902], ["Ge", 0.7524, 0.7481, 0.0942], ["Si", 0.1383, 0.3759, 0.0429], ["Ge", 0.3884, 0.123, 0.0455], ["Si", 0.1227, 0.8702, 0.0488], ["Ge", 0.3985, 0.6413, 0.0385], ["Si", 0.619, 0.3735, 0.0452], ["Ge", 0.8928, 0.1386, 0.0487], ["Si", 0.638, 0.8782, 0.047], ["Ge", 0.8866, 0.6214, 0.0515], ["Si", 0.0408, 0.2263, 0.9998], ["Ge", 0.2419, 0.0045, 0.0041], ["Si", 0.0276, 0.72, 0.0058], ["Ge", 0.2543, 0.521, 0.994], ["Si", 0.5219, 0.232, 0.9974], ["Ge", 0.7449, 0.034, 0.0047], ["Si", 0.5549, 0.7524, 0.9916], ["Ge", 0.7388, 0.521, 0.0045], ["O", 0.1681, 0.7262, 0.6773], ["O", 0.4346, 0.6887, 0.6568], ["O", 0.8468, 0.3555, 0.6998], ["Zr", 0.4714, 0.5411, 0.7048], ["O", 0.8191, 0.9417, 0.7649], ["Zr", 0.1514, 0.0944, 0.7977], ["O", 0.1541, 0.2754, 0.7783], ["O", 0.5756, 0.1563, 0.6953], ["Zr", 0.8123, 0.2359, 0.5643], ["O", 0.6361, 0.6317, 0.9749], ["Zr", 0.283, 0.7261, 0.6198], ["O", 0.3822, 0.3826, 0.4856], ["O", 0.3255, 0.2166, 0.6656], ["O", 0.5209, 0.8888, 0.7755], ["O", 0.7972, 0.0132, 0.8657], ["O", 0.0862, 0.9376, 0.767], ["O", 0.5521, 0.8348, 0.9478], ["Zr", 0.9568, 0.8124, 0.9014], ["O", 0.7682, 0.7786, 0.9027], ["Sc", 0.9896, 0.0557, 0.6163], ["Zr", 0.2512, 0.3746, 0.6575], ["Zr", 0.9921, 0.5653, 0.8229], ["Sc", 0.1091, 0.5752, 0.7138], ["Sc", 0.9361, 0.004, 0.7124], ["O", 0.6051, 0.5899, 0.5952], ["O", 0.6597, 0.6458, 0.6923], ["O", 0.5356, 0.1382, 0.7798], ["O", 0.1696, 0.0977, 0.5889], ["Sc", 0.672, 0.0392, 0.6426], ["Sc", 0.6451, 0.7821, 0.7419], ["O", 0.0971, 0.0159, 0.6723], ["O", 0.3815, 0.5008, 0.8497], ["O", 0.8145, 0.0496, 0.5794], ["O", 0.0964, 0.9701, 0.5072], ["O", 0.4265, 0.4345, 0.6456], ["Zr", 0.4766, 0.0177, 0.7302], ["O", 0.3289, 0.7569, 0.8642], ["O", 0.8436, 0.0585, 0.6632], ["O", 0.9605, 0.8232, 0.6995], ["O", 0.6848, 0.2064, 0.5128], ["O", 0.054, 0.5112, 0.8873], ["Sc", 0.4772, 0.8161, 0.8355], ["O", 0.0734, 0.4035, 0.5183], ["O", 0.3341, 0.2669, 0.8493], ["O", 0.1252, 0.7413, 0.8992], ["O", 0.9294, 0.4594, 0.7727], ["O", 0.4722, 0.0856, 0.6142], ["Zr", 0.9729, 0.7282, 0.6407], ["Sc", 0.9948, 0.3123, 0.7431], ["O", 0.6069, 0.9035, 0.6919], ["O", 0.1787, 0.6702, 0.5008], ["Zr", 0.2341, 0.5972, 0.8797], ["O", 0.8406, 0.3734, 0.4957], ["O", 0.7499, 0.2315, 0.7923], ["Zr", 0.8443, 0.084, 0.8062], ["O", 0.5637, 0.2417, 0.8625], ["O", 0.9666, 0.2423, 0.6062], ["O", 0.3351, 0.9474, 0.6917], ["Sc", 0.9321, 0.3971, 0.6451], ["O", 0.6775, 0.4466, 0.7872], ["O", 0.8622, 0.9239, 0.4989], ["Zr", 0.7129, 0.3417, 0.8465], ["Sc", 0.2262, 0.8998, 0.8962], ["O", 0.9798, 0.2611, 0.952], ["Sc", 0.9359, 0.7932, 0.7706], ["O", 0.7998, 0.4935, 0.9499], ["O", 0.289, 0.9395, 0.9544], ["O", 0.4466, 0.4068, 0.765], ["O", 0.9291, 0.5712, 0.5252], ["O", 0.1273, 0.6229, 0.9893], ["O", 0.6575, 0.8838, 0.6031], ["Sc", 0.9252, 0.1063, 0.905], ["O", 0.325, 0.0723, 0.7718], ["O", 0.5077, 0.6506, 0.7598], ["O", 0.8117, 0.4186, 0.5898], ["Sc", 0.2991, 0.048, 0.6359], ["Zr", 0.7733, 0.5161, 0.7276], ["Sc", 0.6018, 0.2876, 0.7495], ["Sc", 0.1707, 0.8875, 0.7103], ["O", 0.8008, 0.0055, 0.9499], ["O", 0.5973, 0.4646, 0.8802], ["O", 0.4546, 0.0381, 0.5157], ["O", 0.2902, 0.8884, 0.5933], ["O", 0.1727, 0.3928, 0.5984], ["O", 0.2577, 0.0301, 0.8504], ["Zr", 0.7024, 0.6115, 0.8993], ["Sc", 0.1138, 0.2537, 0.5566], ["O", 0.464, 0.3085, 0.5751], ["O", 0.0427, 0.9653, 0.9075], ["O", 0.2935, 0.5026, 0.9355], ["O", 0.7351, 0.7385, 0.52], ["O", 0.8254, 0.5118, 0.863], ["O", 0.9358, 0.5721, 0.6775], ["Sc", 0.1489, 0.558, 0.5487], ["O", 0.6142, 0.4211, 0.7018], ["O", 0.8174, 0.6951, 0.6025], ["O", 0.5931, 0.686, 0.8498], ["O", 0.461, 0.2964, 0.9555], ["Sc", 0.5362, 0.1615, 0.5543], ["O", 0.0608, 0.665, 0.7655], ["Zr", 0.4317, 0.1149, 0.8338], ["O", 0.9657, 0.1403, 0.7549], ["Sc", 0.5294, 0.5392, 0.812], ["O", 0.2805, 0.5106, 0.7071], ["O", 0.0019, 0.1151, 0.8403], ["O", 0.8471, 0.2713, 0.8818], ["Sc", 0.6078, 0.7341, 0.6374], ["O", 0.9444, 0.7395, 0.8368], ["O", 0.2371, 0.1895, 0.5118], ["Sc", 0.5059, 0.2598, 0.6427], ["Zr", 0.7519, 0.5675, 0.5546], ["O", 0.5728, 0.5062, 0.5143], ["O", 0.1054, 0.6581, 0.6018], ["O", 0.1357, 0.1212, 0.9882], ["Sc", 0.2881, 0.388, 0.8012], ["O", 0.9444, 0.7651, 0.9656], ["O", 0.1742, 0.5257, 0.8185], ["O", 0.6671, 0.2089, 0.6064], ["O", 0.6256, 0.1335, 0.9843], ["Sc", 0.9288, 0.4098, 0.9146], ["Sc", 0.4426, 0.3632, 0.894], ["Sc", 0.6684, 0.9334, 0.9076], ["O", 0.322, 0.596, 0.5747], ["O", 0.0847, 0.3862, 0.6897], ["Sc", 0.2518, 0.0026, 0.5345], ["O", 0.7938, 0.6795, 0.7615], ["Sc", 0.4655, 0.487, 0.5749], ["Zr", 0.8071, 0.8694, 0.5661], ["O", 0.966, 0.8782, 0.6002], ["O", 0.3354, 0.879, 0.4825], ["O", 0.5186, 0.9715, 0.8663], ["O", 0.9593, 0.1521, 0.5238]]}, "structure_after_r2scan": {"lattice_angstrom": [[11.106, 0.0, 0.0], [0.0, 11.106, 0.0], [0.0, 0.0, 29.919]], "sites_fractional": [["Si", 0.9536, 0.0477, 0.4895], ["Ge", 0.2635, 0.2789, 0.4588], ["Si", 0.9564, 0.4831, 0.4862], ["Ge", 0.2317, 0.7657, 0.4534], ["Si", 0.442, 0.9816, 0.4648], ["Ge", 0.7476, 0.2809, 0.46], ["Si", 0.4827, 0.4804, 0.4662], ["Ge", 0.7782, 0.8006, 0.4619], ["Si", 0.1031, 0.3893, 0.4214], ["Ge", 0.3689, 0.1277, 0.4137], ["Si", 0.0904, 0.8884, 0.4145], ["Ge", 0.3794, 0.63, 0.4203], ["Si", 0.6096, 0.3846, 0.4141], ["Ge", 0.8827, 0.1338, 0.4213], ["Si", 0.607, 0.8844, 0.4228], ["Ge", 0.8903, 0.627, 0.4243], ["Si", 0.007, 0.2531, 0.3719], ["Ge", 0.2371, 0.9949, 0.3701], ["Si", 0.0024, 0.7454, 0.3697], ["Ge", 0.2445, 0.5018, 0.3735], ["Si", 0.5012, 0.2475, 0.3695], ["Ge", 0.745, 0.0049, 0.375], ["Si", 0.5041, 0.7501, 0.3723], ["Ge", 0.7508, 0.5084, 0.373], ["Si", 0.1223, 0.125, 0.3248], ["Ge", 0.3778, 0.375, 0.3248], ["Si", 0.1223, 0.625, 0.3248], ["Ge", 0.3778, 0.875, 0.3248], ["Si", 0.6223, 0.125, 0.3248], ["Ge", 0.8778, 0.375, 0.3248], ["Si", 0.6223, 0.625, 0.3248], ["Ge", 0.8778, 0.875, 0.3248], ["Si", 0.0027, 0.0, 0.2784], ["Ge", 0.2472, 0.25, 0.2784], ["Si", 0.0027, 0.5, 0.2784], ["Ge", 0.2472, 0.75, 0.2784], ["Si", 0.5027, 0.0, 0.2784], ["Ge", 0.7472, 0.25, 0.2784], ["Si", 0.5027, 0.5, 0.2784], ["Ge", 0.7472, 0.75, 0.2784], ["Si", 0.1223, 0.375, 0.232], ["Ge", 0.3778, 0.125, 0.232], ["Si", 0.1223, 0.875, 0.232], ["Ge", 0.3778, 0.625, 0.232], ["Si", 0.6223, 0.375, 0.232], ["Ge", 0.8778, 0.125, 0.232], ["Si", 0.6223, 0.875, 0.232], ["Ge", 0.8778, 0.625, 0.232], ["Si", 0.0027, 0.25, 0.1856], ["Ge", 0.2472, 0.0, 0.1856], ["Si", 0.0027, 0.75, 0.1856], ["Ge", 0.2472, 0.5, 0.1856], ["Si", 0.5027, 0.25, 0.1856], ["Ge", 0.7472, 0.0, 0.1856], ["Si", 0.5027, 0.75, 0.1856], ["Ge", 0.7472, 0.5, 0.1856], ["Si", 0.1223, 0.125, 0.1392], ["Ge", 0.3778, 0.375, 0.1392], ["Si", 0.1223, 0.625, 0.1392], ["Ge", 0.3778, 0.875, 0.1392], ["Si", 0.6223, 0.125, 0.1392], ["Ge", 0.8778, 0.375, 0.1392], ["Si", 0.6223, 0.625, 0.1392], ["Ge", 0.8778, 0.875, 0.1392], ["Si", 0.0015, 0.9985, 0.093], ["Ge", 0.2492, 0.2487, 0.091], ["Si", 0.0054, 0.4942, 0.0923], ["Ge", 0.2505, 0.7489, 0.0908], ["Si", 0.5027, 0.9978, 0.0925], ["Ge", 0.748, 0.2534, 0.0933], ["Si", 0.4978, 0.506, 0.091], ["Ge", 0.7501, 0.7503, 0.0937], ["Si", 0.1269, 0.3746, 0.0417], ["Ge", 0.3803, 0.1207, 0.0453], ["Si", 0.1175, 0.8708, 0.0465], ["Ge", 0.3877, 0.6381, 0.0384], ["Si", 0.6147, 0.3727, 0.0477], ["Ge", 0.8866, 0.1345, 0.0475], ["Si", 0.6303, 0.8773, 0.0462], ["Ge", 0.8815, 0.6236, 0.0489], ["Si", 0.0318, 0.2227, 0.9983], ["Ge", 0.2353, 0.0047, 0.0013], ["Si", 0.0187, 0.7248, 0.0021], ["Ge", 0.2383, 0.5217, 0.9948], ["Si", 0.5151, 0.2344, 0.0007], ["Ge", 0.7342, 0.0344, 0.0039], ["Si", 0.5422, 0.747, 0.9932], ["Ge", 0.7293, 0.5169, 0.0061], ["O", 0.1535, 0.7476, 0.6766], ["O", 0.4306, 0.6958, 0.654], ["O", 0.8386, 0.3844, 0.6983], ["Zr", 0.4559, 0.5545, 0.6988], ["O", 0.7856, 0.9265, 0.7649], ["Zr", 0.1254, 0.0766, 0.7961], ["O", 0.1343, 0.2551, 0.7794], ["O", 0.5408, 0.1491, 0.6988], ["Zr", 0.7974, 0.2494, 0.5653], ["O", 0.6236, 0.6256, 0.9769], ["Zr", 0.2756, 0.7521, 0.6185], ["O", 0.3751, 0.3867, 0.4818], ["O", 0.3134, 0.2243, 0.6607], ["O", 0.4948, 0.8792, 0.7735], ["O", 0.796, 0.9795, 0.8652], ["O", 0.0433, 0.927, 0.7643], ["O", 0.5343, 0.8212, 0.9473], ["Zr", 0.9315, 0.8137, 0.8969], ["O", 0.7494, 0.7628, 0.9034], ["Sc", 0.9724, 0.0659, 0.616], ["Zr", 0.2374, 0.3826, 0.6555], ["Zr", 0.9606, 0.5504, 0.8232], ["Sc", 0.0994, 0.5856, 0.707], ["Sc", 0.9038, 0.9946, 0.711], ["O", 0.5982, 0.5969, 0.5931], ["O", 0.6417, 0.6349, 0.6923], ["O", 0.4529, 0.1313, 0.7821], ["O", 0.1551, 0.1087, 0.5866], ["Sc", 0.648, 0.0419, 0.6409], ["Sc", 0.6279, 0.7792, 0.742], ["O", 0.0633, 0.0157, 0.6724], ["O", 0.3506, 0.4955, 0.8526], ["O", 0.7892, 0.0627, 0.5769], ["O", 0.0798, 0.9857, 0.5027], ["O", 0.4148, 0.4423, 0.6429], ["Zr", 0.443, 0.0028, 0.7273], ["O", 0.3071, 0.7502, 0.8637], ["O", 0.8194, 0.0604, 0.6613], ["O", 0.9141, 0.8126, 0.6969], ["O", 0.6765, 0.2272, 0.5123], ["O", 0.0275, 0.503, 0.8883], ["Sc", 0.4556, 0.8087, 0.8355], ["O", 0.0692, 0.4205, 0.5154], ["O", 0.3067, 0.26, 0.8595], ["O", 0.1, 0.7396, 0.8947], ["O", 0.8864, 0.4229, 0.7832], ["O", 0.4704, 0.0962, 0.6109], ["Zr", 0.9664, 0.7485, 0.6365], ["Sc", 0.9753, 0.3093, 0.7435], ["O", 0.5897, 0.8972, 0.691], ["O", 0.1737, 0.6799, 0.4979], ["Zr", 0.2048, 0.5919, 0.8808], ["O", 0.8317, 0.3967, 0.4937], ["O", 0.6919, 0.1999, 0.7978], ["Zr", 0.8158, 0.07, 0.8057], ["O", 0.5394, 0.2323, 0.8705], ["O", 0.9531, 0.2483, 0.6058], ["O", 0.328, 0.9368, 0.676], ["Sc", 0.9337, 0.4082, 0.6417], ["O", 0.6409, 0.427, 0.79], ["O", 0.8452, 0.9409, 0.4972], ["Zr", 0.6855, 0.3299, 0.8487], ["Sc", 0.205, 0.8935, 0.8944], ["O", 0.9658, 0.2521, 0.9504], ["Sc", 0.9121, 0.7785, 0.7677], ["O", 0.778, 0.4811, 0.9504], ["O", 0.2788, 0.9458, 0.9495], ["O", 0.4099, 0.3888, 0.7737], ["O", 0.9282, 0.5868, 0.5265], ["O", 0.1203, 0.6308, 0.9836], ["O", 0.6393, 0.8896, 0.6019], ["Sc", 0.9109, 0.0987, 0.9041], ["O", 0.2619, 0.018, 0.7514], ["O", 0.4892, 0.6384, 0.7597], ["O", 0.8067, 0.4308, 0.5885], ["Sc", 0.2987, 0.059, 0.6276], ["Zr", 0.7344, 0.4977, 0.7344], ["Sc", 0.5467, 0.275, 0.7546], ["Sc", 0.1657, 0.9115, 0.7102], ["O", 0.7828, 0.0039, 0.9477], ["O", 0.5686, 0.4555, 0.8808], ["O", 0.4516, 0.0519, 0.5127], ["O", 0.286, 0.9056, 0.5849], ["O", 0.1417, 0.407, 0.6004], ["O", 0.2474, 0.0184, 0.8441], ["Zr", 0.6752, 0.5998, 0.9016], ["Sc", 0.098, 0.2663, 0.5539], ["O", 0.4507, 0.3206, 0.5744], ["O", 0.0303, 0.963, 0.905], ["O", 0.276, 0.496, 0.936], ["O", 0.73, 0.7468, 0.5173], ["O", 0.7964, 0.5, 0.865], ["O", 0.9697, 0.5776, 0.6588], ["Sc", 0.1348, 0.5811, 0.548], ["O", 0.5792, 0.4067, 0.7054], ["O", 0.8035, 0.7096, 0.6015], ["O", 0.5669, 0.6766, 0.8509], ["O", 0.4475, 0.3012, 0.9606], ["Sc", 0.5266, 0.1779, 0.5518], ["O", 0.0145, 0.6305, 0.7606], ["Zr", 0.4174, 0.1135, 0.8458], ["O", 0.9219, 0.1399, 0.7525], ["Sc", 0.496, 0.5291, 0.8136], ["O", 0.2705, 0.5249, 0.7018], ["O", 0.9783, 0.1047, 0.8373], ["O", 0.8241, 0.2574, 0.8806], ["Sc", 0.6077, 0.7367, 0.6369], ["O", 0.9225, 0.7284, 0.8343], ["O", 0.2254, 0.2008, 0.5104], ["Sc", 0.4976, 0.2732, 0.6432], ["Zr", 0.7485, 0.5797, 0.5533], ["O", 0.5583, 0.5169, 0.5117], ["O", 0.1065, 0.7059, 0.5952], ["O", 0.1315, 0.1234, 0.9852], ["Sc", 0.2573, 0.3725, 0.8085], ["O", 0.9353, 0.7716, 0.9621], ["O", 0.145, 0.5183, 0.8193], ["O", 0.6549, 0.2267, 0.6082], ["O", 0.6179, 0.1381, 0.9844], ["Sc", 0.9044, 0.3985, 0.9147], ["Sc", 0.4107, 0.3672, 0.9009], ["Sc", 0.6541, 0.9183, 0.9088], ["O", 0.3104, 0.6093, 0.5763], ["O", 0.0783, 0.3852, 0.6928], ["Sc", 0.2353, 0.0141, 0.5295], ["O", 0.7657, 0.6626, 0.7635], ["Sc", 0.4546, 0.501, 0.5729], ["Zr", 0.7882, 0.8834, 0.5634], ["O", 0.9487, 0.8954, 0.5944], ["O", 0.3258, 0.8934, 0.4794], ["O", 0.5102, 0.9608, 0.8669], ["O", 0.9448, 0.1673, 0.5236]]}, "definitions": "The barrier for holes is the channel's valence edge less the insulator's, and that for electrons is the insulator's conduction edge less the channel's. By our own rule, the glass's valence edge passes over one filled level for every 20 anions, which in oxides usually puts it 0.2 to 0.7 eV under the highest, and with nitrogen can put it further. Its conduction edge passes over up to as many empty levels that are spread over fewer than ten atoms.", "run_times": ["r²SCAN and HSE06 on the channel's crystal in our DFT code (8 atoms): 40 s on 16 vCPUs (AMD EPYC).", "melt, quench and vibrations of the glass with PET-MAD, 6 runs (108 atoms): 1,836 to 2,384 s each on 4 vCPUs (AMD EPYC).", "r²SCAN relaxation of the glass in our DFT code, 6 runs (108 atoms): 117 to 609 s each on 16 vCPUs (AMD EPYC, Intel Xeon).", "levels of the glass in our DFT code, once with HSE06 and twice with dielectric-dependent PBE0, 6 runs (108 atoms): 247 to 283 s each on 16 vCPUs (AMD EPYC).", "melt and quench of the insulator on the channel with PET-MAD, 10 runs (220 atoms): 506 to 2,006 s each on 16 vCPUs (AMD EPYC, Intel Xeon).", "r²SCAN relaxation of the stack in our DFT code, 10 runs (220 atoms): 151 to 475 s each on 16 vCPUs (AMD EPYC, Intel Xeon)."]}